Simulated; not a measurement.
{"formula": "YIn", "space_group": "Pnma", "property": "plasma frequency and Fermi velocity", "method": {"name": "r²SCAN", "program": "The DFT code and BoltzTraP2 26.3.1", "known_error": "In our tests on 28 metals, its plasma frequencies missed the measured ones by 13% in the median and were mostly too high, most of all in the magnets Fe and FeSn, at 1.7 and 2.6 times the measured."}, "notes": ["BoltzTraP2 interpolated the bands from 427 irreducible k-points. The sums over the Fermi surface are at 300 K, without spin–orbit coupling. The plasma frequency is Drude's, unscreened. All electrons are taken to have one mean free path λ, which isn't calculated. Correlations that make electrons heavier are left out."], "caution": "The crystal's structure or ground state is in some doubt; see the notes after the results.", "values": {"plasma_frequency_eV": 2.61, "rms_fermi_velocity_1e5_m_per_s": 3.65, "resistivity_times_mean_free_path_1e-16_ohm_m2": 28.2, "lowest_plasma_frequency_eV": 2.39, "highest_plasma_frequency_eV": 2.87, "resistivity_times_mean_free_path_along_best_axis_1e-16_ohm_m2": 22.7, "resistivity_times_mean_free_path_along_worst_axis_1e-16_ohm_m2": 34.9}, "structure": {"cell": {"a": 6.829, "b": 4.946, "c": 6.401}, "sites": [["Y", "4c", 0.1375, 0.25, 0.1301], ["In", "4c", 0.0861, 0.25, 0.6259]], "relaxed_in": "r²SCAN", "starting_structure": "a calculated one from the Alexandria database"}, "ground_state": {"method": "r²SCAN", "program": "dft", "energy_above_hull_meV_per_atom": 37, "magnetic_order": "none"}, "notes_on_the_results": {"notes": ["The plasma frequency is 2.87 eV along b, 2.54 along c and 2.39 along a, with a root mean square of 2.61. On their own k-mesh, these sums have 0.53 states per eV and atom at the Fermi level.", "The resistivity times λ is 22.7 × 10⁻¹⁶ Ω m² along b, 29.6 along c and 34.9 along a, with a harmonic mean of 28.2.", "The remaining notes are on the crystal's structure and ground state.", "Started from a learned potential's guess instead, DFT relaxes the crystal into another form, with space group Pnma and 28.20 Å³ per atom, which is 29 meV per atom lower.", "The crystal lies 37 meV per atom above another structure of this formula, one built by analogy with a form of YAl, in space group Cmcm.", "Another structure of this formula, a measured one (COD 1539397) in space group Pm-3m, lies 20 meV per atom below the crystal."]}, "run_times": {"this_property": ["r²SCAN single point with band energies (8 atoms, 210 k-points, bands at 72 k-points): 11 s on 4 vCPUs (AMD EPYC).", "r²SCAN single point with band energies, 4 runs (8 atoms, 210 k-points): from 8 s (bands at 176 k-points) to 19 s (bands at 320 k-points) on 16 vCPUs (Intel Xeon), summing to 60 s.", "BoltzTraP2, band interpolation and Boltzmann transport, 3 runs (8 atoms, 5 bands): from 2 s (72 irreducible k-points) to 3 s (427 irreducible k-points) on 4 vCPUs (Intel Xeon), summing to 8 s.", "Together these used 17 vCPU-minutes."]}}